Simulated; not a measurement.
{"formula": "Rb3LiPb4", "space_group": "Cmcm", "property": "orbital make-up of the electronic states", "method": {"name": "r²SCAN, with Löwdin's projections of the states", "program": "our DFT code", "known_error": "In our tests on 61 crystals, our DFT code and VASP agreed within 0.05 eV on a centre and 1 point on a share nine times in ten, but another choice of orbitals often changes a share by 10 to 60% of itself, and typically moves a centre by 0.1 eV, or by 0.3 for an early metal's d and 0.7 for a metal's p."}, "notes": ["Our DFT code projects the states on free atoms' orbitals, made orthogonal by Löwdin's method, and our own script averages over energy, so counts and shares are approximate.", "A shell's centre is the mean energy of the middle 80% of its filled states, over all its element's atoms, and its marks are the means around their 10% and 90% points. Its count includes its share of the bonds, so a formally empty shell has one too.", "Energies are from the valence-band top, and states are counted down to −17 eV. A shell may have gaps between its marks, so its centre is a mean and needn't be a level. Weight in a distant band can pull a mark far out, and the centre too.", "The shares of the highest filled and the lowest empty state are means over any states that are degenerate with them. Those within 0.3 eV can differ, since a flatter band nearby can outweigh that state.", "The rest of the states lies in shells that aren't named, such as most elements' outer s, or in no orbital, as between the atoms. At the lowest empty state it is so large that the named shells are a poor description. Most metals' empty p shells aren't projected on, so their neighbours' counts and shares take in part of that weight.", "These states are calculated without spin–orbit coupling, which would split Pb 6p and Rb 4p.", "The remaining notes are on the crystal's structure and ground state.", "Without spin–orbit coupling, the gap in r²SCAN of a compound of Pb, Bi or Po can be far wider than the real one, as it is in PbTe and Bi₂Te₃."], "structure": {"cell": {"a": 7.242, "b": 16.422, "c": 10.658}, "sites": [["Rb", "4c", 0, 0.2227, 0.25], ["Rb", "8f", 0, 0.3868, 0.5428], ["Li", "4a", 0, 0, 0], ["Pb", "8f", 0, 0.1671, 0.6069], ["Pb", "8g", 0.219, 0.9663, 0.25]], "relaxed_in": "r²SCAN", "starting_structure": "a calculated one from the Materials Project"}, "values": {"filled_shells": {"Rb 4p": {"electrons_per_atom": 6.0, "centre_eV": -12.9, "lower_mark_eV": -13.1, "upper_mark_eV": -12.7}, "Pb 6s": {"electrons_per_atom": 1.7, "centre_eV": -8.07, "lower_mark_eV": -10.5, "upper_mark_eV": -5.7}, "Pb 6p": {"electrons_per_atom": 2.9, "centre_eV": -1.54, "lower_mark_eV": -5.5, "upper_mark_eV": -0.6}}, "shares_within_0.3_eV_of_the_valence_band_top_percent": {"Pb 6p": 91, "Pb 6s": 3, "the rest": 6}, "shares_within_0.3_eV_of_the_conduction_band_bottom_percent": {"Pb 6p": 51, "Pb 6s": 12, "the rest": 37}, "shares_of_the_highest_filled_state_percent": {"Pb 6p": 91, "Pb 6s": 3, "the rest": 5}, "shares_of_the_lowest_empty_state_percent": {"Pb 6p": 34, "Pb 6s": 18, "the rest": 48}}, "ground_state": {"method": "r²SCAN", "program": "our DFT code", "energy_above_hull_meV_per_atom": 0, "magnetic_order": "none"}, "notes_on_the_results": {"notes": ["The highest energy at which Rb 4p holds most of the states is −12.71 eV, and the next band begins 2.05 eV above that."]}, "run_times": {"this_property": ["Our DFT code, r²SCAN single point with density of states (16 atoms, 75 k-points, 486-point k-mesh for the density of states): 40 s on 16 vCPUs (AMD EPYC)."]}}